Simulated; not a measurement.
{"formula": "CaN2", "space_group": "I4/mmm", "property": "orbital make-up of the electronic states", "method": {"name": "r²SCAN, with Löwdin's projections of the states", "program": "our DFT code", "known_error": "In our tests on 61 crystals, our DFT code and VASP agreed within 0.05 eV on a centre and 1 point on a share nine times in ten, but another choice of orbitals often changes a share by 10 to 60% of itself, and typically moves a centre by 0.1 eV, or by 0.3 for an early metal's d and 0.7 for a metal's p."}, "notes": ["Our DFT code projects the states on free atoms' orbitals, made orthogonal by Löwdin's method, and our own script averages over energy, so counts and shares are approximate.", "A shell's centre is the mean energy of the middle 80% of its filled states, over all its element's atoms, and its marks are the means around their 10% and 90% points. Its count includes its share of the bonds, so a formally empty shell has one too.", "What a shell has below the lowest energy that is counted, as in the 2s bands of N, O and F, is left out, so its count can be short.", "Energies are from the Fermi level, and states are counted down to −12 eV. A shell may have gaps between its marks, so its centre is a mean and needn't be a level. Weight in a distant band can pull a mark far out, and the centre too.", "Densities of states are of both spins, and are converged to about 5%, except beside narrow peaks and in dips. Those at the Fermi level are averaged over about 0.1 eV, so beside a steep edge they take in its tail.", "The rest of the states lies in shells that aren't named, such as most elements' outer s, or in no orbital, as between the atoms. Most metals' empty p shells aren't projected on, so their neighbours' counts and shares take in part of that weight.", "The empty d shell of Ca is projected on for the shares, and not for the counts.", "The d shell of Ca is wide enough to take in part of the neighbours' states, so its weight at the Fermi level can be too high."], "caution": "The crystal's structure or ground state is in some doubt; see the notes after the results.", "structure": {"cell": {"a": 3.603, "c": 5.96}, "sites": [["Ca", "2a", 0, 0, 0], ["N", "4e", 0, 0, 0.3943]], "relaxed_in": "r²SCAN", "starting_structure": "a calculated one from the Materials Project"}, "values": {"filled_shells": {"N 2p": {"electrons_per_atom": 3.7, "centre_eV": -5.85, "lower_mark_eV": -8.6, "upper_mark_eV": -0.8}}, "states_at_the_fermi_level_per_eV_per_atom": 0.09, "mean_states_per_eV_per_atom_in_ranges_from_the_fermi_level": {"−1.5 to 0 eV": 0.34, "−0.3 to 0 eV": 0.23, "0 to 0.3 eV": 0.056, "0 to 1.5 eV": 0.32}, "shares_at_the_fermi_level_percent": {"N 2p": 86, "Ca 3d": 12, "the rest": 2}, "states_at_the_fermi_level_per_eV_per_atom_of_its_element": {"Ca 3d": 0.032, "N 2p": 0.12}}, "ground_state": {"method": "r²SCAN", "program": "our DFT code", "energy_above_hull_meV_per_atom": 0, "magnetic_order": "antiferromagnetic"}, "notes_on_the_results": {"notes": ["Within 1.5 eV of the Fermi level the density of states, per eV and atom and averaged over about 0.1 eV, is highest (0.76) at the upper end of that range. Within 1.5 eV of the Fermi level it is lowest (0.053) at +0.10 eV.", "The remaining notes are on the crystal's structure and ground state.", "Only some starts reach its moments, and DFT often gives such a metal moments that the real one lacks, so this one's may not be real.", "The ground state's bands, in r²SCAN, touch or overlap only slightly, and that functional can close a real gap."]}, "run_times": {"this_property": ["Our DFT code, r²SCAN single point with density of states, 2 runs (6 atoms, 600 k-points, 3,564-point k-mesh for the density of states, spin-polarised): 18 to 24 s each on 16 vCPUs (Intel Xeon).", "Of these, the runs added for the analysis of the shells used 6.4 vCPU-minutes.", "Of these, the runs added for the analysis of the Fermi level used 4.8 vCPU-minutes."]}}